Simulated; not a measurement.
{"formula": "Hf6CrGa2", "space_group": "P-62m", "property": "relaxed structure and formation energy", "method": {"name": "r²SCAN", "program": "dft", "known_error": "On magnetic metals in our tests, it missed measured formation enthalpies by 0.08 eV per atom and volumes by 2% on average. Its competing phases and elements may have used any of our builds. Put on one zero, their energies agreed within 0.13 meV per atom in nine of ten, but about one magnetic run in fifty ended in another state."}, "notes": ["A learned potential took the relaxation's first steps, and DFT finished it. No distortion of lower symmetry was looked for, except any that an order of spins or orbitals brings, so the crystal may be unstable against one.", "The values with spin–orbit coupling rest on a further run, with no atom moved and the spins started along c. All the others leave it out.", "The hull is built from a list of measured and predicted phases of these elements, in the same method. Most of those were relaxed by a learned potential and then loosely by DFT, which in a few left the potential's cell as it was.", "In our tests the cohesive energies of 22 transition metals missed by 0.4 eV per atom on average, and a compound carries its elements' errors in proportion.", "The states at the Fermi level are averaged over about 0.1 eV.", "A label such as Hf1 counts that element's sites, in the structure's order.", "Our list of phases has no other structure of this formula, so none was compared.", "r²SCAN puts the magnetic metals Cr, Fe and Co too low in energy beside many of their compounds, so one that has been made can seem unstable, most of all where that element is among its competing phases. In our tests, the formation energies of CoSb, Co₂P, Zr₂Co, HfCo₂, FeGe, FeSi and Cr₃Si lay about 0.1 to 0.2 eV per atom above measured ones, but those of Pt's alloys with Cr or Fe (CrPt₃, FePt, FePt₃ and Fe₃Pt) lay about as far below.", "r²SCAN can give a metal moments that are too large, or that the real one lacks, and can choose the wrong order."], "values": {"formation_energy_eV_per_atom": -0.241, "energy_above_hull_meV_per_atom": 70, "cohesive_energy_eV_per_atom": 5.5, "band_gap_eV": 0.0, "states_at_fermi_level_per_eV_per_atom": 0.65, "unenhanced_sommerfeld_coefficient_mJ_per_K2_per_mol_of_atoms": 1.52, "density_g_per_cm3": 11.84, "volume_Å3_per_atom": 19.68, "magnetic_order": "antiferromagnetic", "kind_of_order_is_decided_in_this_method": true, "net_moment_μB_per_formula_unit": 0.0, "formation_energy_with_spin_orbit_eV_per_atom": -0.243, "band_gap_with_spin_orbit_eV": 0.0, "states_at_fermi_level_with_spin_orbit_per_eV_per_atom": 0.66, "dimensions_of_bonding": 3, "is_polar": false, "nearest_neighbours_Å": {"Hf–Cr": 2.65, "Hf–Ga": 2.89}, "neighbours": {"Hf1": "4 Ga at 2.93 Å, 1 Cr at 3.03 Å and 8 Hf (2 at 3.17, 4 at 3.18 and 2 at 3.43 Å)", "Hf2": "2 Cr at 2.65 Å, 2 Ga at 2.89 Å and 10 Hf at 3.17 to 3.49 Å", "Cr": "9 Hf (6 at 2.65 and 3 at 3.03 Å)", "Ga": "9 Hf (3 at 2.89 and 6 at 2.93 Å)"}, "shortest_distances_of_other_pairs_Å": {"Cr–Cr": 3.43, "Ga–Ga": 3.43}, "lowest_mixture_of_other_formulas": [{"formula": "Hf2Ga", "space_group": "I4/mcm", "share_of_atoms": 0.667, "formation_energy_eV_per_atom": -0.466, "structure_is_from": "the Materials Project"}, {"formula": "Hf", "share_of_atoms": 0.222}, {"formula": "Cr", "share_of_atoms": 0.111}], "energy_above_that_mixture_meV_per_atom": 70}, "structure": {"cell": {"a": 7.719, "c": 3.433}, "sites": [["Hf", "3f", 0.3931, 0, 0], ["Hf", "3g", 0.739, 0, 0.5], ["Cr", "1a", 0, 0, 0], ["Ga", "2d", "1/3", "2/3", 0.5]], "relaxed_in": "r²SCAN", "before_relaxation": {"source": "a calculated one from the Alexandria database", "space_group": "P-62m", "cell": {"a": 7.595, "c": 3.53}, "sites": [["Hf", "3f", 0.3939, 0, 0], ["Hf", "3g", 0.7469, 0, 0.5], ["Cr", "1a", 0, 0, 0], ["Ga", "2d", "1/3", "2/3", 0.5]]}}, "notes_on_the_results": {"notes": ["The formation energy is relative to hcp Hf, antiferromagnetic bcc Cr and α-Ga."]}, "run_times": {"relaxation_and_ground_state": ["The learned potential PET-OMat, first guess at the structure, which DFT may not use (9 atoms): 8 s on 4 vCPUs (AMD EPYC).", "r²SCAN single point, 18 runs (9 atoms): from 33 s (63 k-points, spin-polarised) to 3.8 min (686 k-points, spin-polarised) on 4 vCPUs (Intel Xeon), summing to 33 min.", "r²SCAN single point, 15 runs (spin-polarised): from 29 s (36 atoms, 75 k-points, light settings) to 4.6 min (36 atoms, 144 k-points, light settings) on 16 vCPUs, summing to 26 min.", "r²SCAN relaxation, 7 runs (spin-polarised): from 17 s (9 atoms, 275 k-points, 5 steps) to 1.7 min (18 atoms, 150 k-points, 5 steps) on 16 vCPUs, summing to 7.2 min.", "r²SCAN single point with band energies (18 atoms, 245 k-points, bands at 115 k-points, spin-polarised): 3.4 min on 16 vCPUs (Intel Xeon).", "r²SCAN single point with density of states (18 atoms, 75 k-points, 600-point k-mesh for the density of states, spin-polarised): 61 s on 16 vCPUs (AMD EPYC).", "r²SCAN+SOC single point with density of states (18 atoms, 75 k-points, 600-point k-mesh for the density of states): 5.1 min on 16 vCPUs (Intel Xeon).", "Together these used 14 vCPU-hours."]}}